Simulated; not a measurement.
{"formula": "LaTaN2", "space_group": "R-3m", "property": "electric field gradients and quadrupole couplings", "method": {"name": "r²SCAN", "program": "dft", "known_error": "In our tests on 74 crystals, 83 quadrupole couplings of various elements lay typically 10% from the measured ones, and within 25% four times in five, though small ones can be far off."}, "notes": ["The gradients are for atoms at rest. Vzz is the tensor's principal value of largest size. A coupling is the size of eQVzz/h, for the isotope's tabulated quadrupole moment Q (Stone, IAEA, INDC(NDS)-0833, 2021).", "Spin–orbit coupling is left out, which can move the gradients at and beside Ta. In our tests it moved some heavy elements' by next to nothing, and Bi's in Bi₂Se₃ by over half."], "caution": "Some of these results are doubtful; see the notes after them.", "values": {"sites": {"La": {"Vzz_1e21_V_per_m2": -25.4, "asymmetry": 0.0, "isotope": "139La", "quadrupole_coupling_size_MHz": 126, "highest_NQR_line_MHz": 27.1}, "Ta": {"Vzz_1e21_V_per_m2": 0.25, "asymmetry": 0.0, "isotope": "181Ta", "quadrupole_coupling_size_MHz": 19.3, "highest_NQR_line_MHz": 4.14}, "N": {"Vzz_1e21_V_per_m2": -0.87, "asymmetry": 0.0, "Vzz_axis": "along c", "isotope": "14N", "quadrupole_coupling_size_MHz": 0.428, "highest_NQR_line_MHz": 0.321}}}, "structure": {"cell": {"a": 3.255, "c": 17.569}, "sites": [["La", "3a", 0, 0, 0], ["Ta", "3b", 0, 0, 0.5], ["N", "6c", 0, 0, 0.2296]], "relaxed_in": "r²SCAN", "starting_structure": "a calculated one from the Alexandria database"}, "ground_state": {"method": "r²SCAN", "program": "dft", "energy_above_hull_meV_per_atom": 119, "magnetic_order": "none"}, "notes_on_the_results": {"notes": ["By Löwdin's projections, N's p orbital along the axis of Vzz holds 1.40 electrons, and the two across it 1.39 each on average. These counts move charge from anions to cations, so they compare only between sites with like neighbours, and to about 0.03 electron. In our tests an imbalance of under 0.2 electron followed the gradient poorly.", "At La and Ta, a coarser mesh of k-points may change the gradient by up to a quarter, or by 0.04 × 10²¹ V/m² where it is small.", "The remaining notes are on the crystal's structure and ground state.", "Another structure of this formula, one from Alexandria in space group Pnma, lies 65 meV per atom below the crystal."]}, "run_times": {"this_property": ["r²SCAN single point with electric field gradients (4 atoms, 19,652 k-points): 18 s on 16 vCPUs (Intel Xeon).", "r²SCAN single point with electric field gradients (4 atoms, 8,000 k-points): 43 s on 4 vCPUs (Intel Xeon).", "r²SCAN single point (4 atoms, 4,000 k-points): 27 s on 4 vCPUs (Intel Xeon).", "Together these used 9.5 vCPU-minutes."]}}